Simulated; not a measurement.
{"formula": "UCr6P4", "space_group": "Pmmn", "property": "Bader charges", "method": {"name": "r²SCAN, with Bader's analysis of the density", "program": "our DFT code", "known_error": "In our tests on over 100 crystals, our DFT code's and VASP's mean charges of an element differed by 0.01 e in the median, and by about 0.3 e at most, in perchlorates, where our DFT code's match a calculation with all the electrons."}, "notes": ["Sites are numbered by element in the order of the structure's list, and are given only where an element's atoms differ by 0.05 e or more.", "A Bader charge is not an oxidation state: in a salt it's usually smaller, and in an alloy it also counts how the atoms share the space.", "Our own script averages the atoms' charges, and gives any maximum of the density on a bond between two like atoms of a non-metal or metalloid to those atoms.", "Electrons between the atoms, as in an electride, count as an atom's unless the density has a maximum there.", "The values leave out spin–orbit coupling.", "The remaining notes are on the crystal's structure and ground state.", "r²SCAN puts the magnetic metals Cr, Fe and Co too low in energy beside many of their compounds, so one that has been made can seem unstable, most of all where that element is among its competing phases.", "A partly filled 5f shell has several states in r²SCAN, and a calculation can end in one that is up to 0.1 eV per atom above the lowest, with another gap and another ranking of the magnetic orders. In our tests, r²SCAN's volumes for metals with moments on uranium ran from 4% too small to 7% too large.", "DFT can miss strong correlation in the 5f bands of uranium, so the real states at the Fermi level may be quite different.", "r²SCAN can give a metal moments that are too large, or that the real one lacks, and can choose the wrong order.", "r²SCAN's large moments on Cr made several metals' volumes over 5% too large in our tests."], "caution": "The crystal's structure or ground state is in some doubt; see the notes after the results.", "structure": {"origin_choice": 2, "cell": {"a": 3.576, "b": 7.15, "c": 12.116}, "sites": [["U", "2a", 0.25, 0.25, 0.1795], ["Cr", "2b", 0.25, 0.75, 0.2155], ["Cr", "2b", 0.25, 0.75, 0.6111], ["Cr", "4e", 0.25, 0.0588, 0.9259], ["Cr", "4e", 0.25, 0.5477, 0.4117], ["P", "2a", 0.25, 0.25, 0.5167], ["P", "2b", 0.25, 0.75, 0.0062], ["P", "4e", 0.25, 0.0217, 0.7263]], "relaxed_in": "r²SCAN", "starting_structure": "a calculated one from the Materials Project"}, "values": {"mean_charges_e": {"U": 1.46, "Cr": 0.71, "P": -1.43}, "charges_of_unlike_sites_e": {"Cr1": 0.8, "Cr2": 0.72, "Cr3": 0.61, "Cr4": 0.76, "P1": -1.35, "P2": -1.58, "P3": -1.4}, "mean_basin_volumes_Å3": {"U": 19.1, "Cr": 10.9, "P": 17.5}}, "ground_state": {"method": "r²SCAN", "program": "our DFT code", "energy_above_hull_meV_per_atom": 23, "magnetic_order": "antiferromagnetic"}, "notes_on_the_results": {"notes": ["The remaining notes are on the crystal's structure and ground state.", "The ground state's moments on uranium are the spins alone, without the orbital moments that spin–orbit coupling brings. The real moments on uranium, and their order, may be quite different, and in many such metals they vanish."]}, "run_times": {"this_property": ["Our DFT code, r²SCAN single point with Bader charges (44 atoms, 140 k-points, spin-polarised): 4.6 min on 16 vCPUs (AMD EPYC)."]}}